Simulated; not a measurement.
{"formula": "Sr2NiSi", "space_group": "R3m", "property": "band gap", "method": {"name": "HSE06, without phonons or spin–orbit coupling", "program": "dft", "known_error": "In our tests HSE06 closed several narrow gaps, of up to 0.3 eV, and an optical one of 0.75 eV. A zero can also be false where the real crystal has a lower symmetry."}, "caution": "The crystal's structure or ground state is in some doubt; see the notes after the results.", "structure": {"cell": {"a": 4.108, "c": 24.65}, "sites": [["Sr", "3a", 0, 0, 0], ["Sr", "3a", 0, 0, 0.1692], ["Ni", "3a", 0, 0, 0.4179], ["Si", "3a", 0, 0, 0.7513]], "relaxed_in": "r²SCAN+rVV10", "starting_structure": "a calculated one from the Alexandria database"}, "values": {"band_gap_eV": 0.0}, "ground_state": {"method": "r²SCAN+rVV10", "program": "dft", "energy_above_hull_meV_per_atom": 61, "band_gap_eV": 0.0, "magnetic_order": "ferromagnetic", "kind_of_order_is_decided_in_this_method": false}, "notes_on_the_results": {"notes": ["Neither spin has a gap at the Fermi level in HSE06.", "The remaining notes are on the crystal's structure and ground state.", "The magnetic order is undecided, since the lowest states are too close to rank with confidence. DFT often gives a metal weak moments that the real one lacks, so this one's may not be real."]}, "run_times": {"this_property": ["HSE06 single point with band energies (4 atoms, 196 k-points, bands at 8 k-points, spin-polarised): 55 s on 16 vCPUs (AMD EPYC)."]}}